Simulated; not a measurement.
{"formula": "Os", "space_group": "P6_3/mmc", "property": "surface energy and work function", "of": {"face": "(1 0 -1 0)", "termination": "Os, with Os at 0.79 Å beneath it as cut"}, "method": {"name": "r²SCAN on a slab", "program": "dft", "known_error": "In our r²SCAN tests, work functions were 0.2 eV too low on average and up to 0.7 (37 faces of 16 crystals), and five elements' mean surface energies within 21% of measurement; compounds' are untested."}, "notes": ["The surface stress is rough: in our test on one face of a metal, it went from 0.8 to 1.9 N/m with the mesh and the thickness.", "The cut breaks 50.8 Os–Os (2.68 to 2.74 Å) bonds per nm², for the two new faces together.", "The slab is bare and stoichiometric. A learned potential (PET-OMat) chose its cut and starting positions, from which r²SCAN relaxed it. A reconstruction may have been missed, and no other thickness was tried.", "The values leave out spin–orbit coupling."], "structure": {"cell": {"a": 2.738, "c": 4.316}, "sites": [["Os", "2c", "1/3", "2/3", 0.25]], "relaxed_in": "r²SCAN", "starting_structure": "a measured one from the Crystallography Open Database", "slab": {"atoms": 14, "thickness_A": 16.6, "surface_cell": {"a": 2.74, "b": 4.32, "gamma": 90.0}}}, "values": {"surface_energy_J_per_m2": 3.7, "work_function_eV": 5.08, "tensile_surface_stress_averaged_over_directions_N_per_m": 3.7, "outer_atoms_move_out_from_slab_middle_A": {"Os": -0.12}}, "measured": ["The measured work function is 4.83 eV, an effective value over randomly oriented grains, by thermionic emission, on a polycrystal (Wilson, Journal of Applied Physics, 1966).", "A measured value depends on the face, and on how clean and flat the surface was.", "Measured: work function 5.34 eV (single crystal, (10-10) face)."], "ground_state": {"method": "r²SCAN", "program": "dft", "energy_above_hull_meV_per_atom": 0, "magnetic_order": "none"}, "run_times": {"this_property": ["The learned potential PET-OMat, first guess at the structure, which DFT may not use (2 atoms): 10 s on 4 vCPUs (AMD EPYC).", "The learned potential PET-OMat, screening and relaxations of candidate slabs, 3 runs (at most 112 atoms): from 19 s (1 face) to 48 s (12 faces) on 16 vCPUs (AMD EPYC), summing to 89 s.", "r²SCAN relaxation in a fixed cell (8 atoms, 196 k-points, cell with vacuum, 6 steps): 16 s on 4 vCPUs (AMD EPYC).", "r²SCAN relaxation in a fixed cell, 2 runs (cell with vacuum): 21 s (14 atoms, 126 k-points, 5 steps) and 33 s (16 atoms, 112 k-points, 7 steps) on 16 vCPUs (AMD EPYC).", "r²SCAN single point, 4 runs: from 10 s (2 atoms, 6,400 k-points) to 45 s (2 atoms, 7,040 k-points) on 4 vCPUs (AMD EPYC), summing to 94 s.", "r²SCAN single point, 2 runs (cell with vacuum): 20 s (14 atoms, 260 k-points) and 36 s (16 atoms, 220 k-points) on 16 vCPUs (AMD EPYC).", "Together these used 61 vCPU-minutes.", "These runs were for 3 cuts of its faces together."]}}